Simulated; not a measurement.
{"formula": "Ag2SiSe3", "space_group": "P2_1/c", "property": "relaxed structure and formation energy", "method": {"name": "r²SCAN", "program": "dft", "known_error": "On compounds other than oxides and halides in our tests, it missed measured formation enthalpies by 0.06 eV per atom and volumes by 1.6% on average. Its competing phases and elements may have used any of our builds. Put on one zero, their energies agreed within 0.13 meV per atom in nine of ten, but about one magnetic run in fifty ended in another state."}, "notes": ["A learned potential took the relaxation's first steps, and DFT finished it. No distortion of lower symmetry was looked for, except any that an order of spins or orbitals brings, so the crystal may be unstable against one.", "The hull is built from a list of measured and predicted phases of these elements, in the same method. Most of those were relaxed by a learned potential and then loosely by DFT, which in a few left the potential's cell as it was.", "In our tests the cohesive energies of 22 transition metals missed by 0.4 eV per atom on average, and a compound carries its elements' errors in proportion.", "A label such as Ag1 counts that element's sites, in the structure's order.", "The formation energy is relative to fcc Ag, diamond Si and trigonal Se.", "r²SCAN puts Cu's and Ag's filled d levels too high, so such a compound's gap is typically 0.6 to 1.1 eV too narrow, and can close."], "values": {"formation_energy_eV_per_atom": -0.335, "energy_above_hull_meV_per_atom": 18, "cohesive_energy_eV_per_atom": 3.33, "band_gap_eV": 1.14, "gap_is_direct": false, "least_direct_gap_eV": 1.23, "density_g_per_cm3": 5.46, "volume_Å3_per_atom": 24.38, "magnetic_order": "none", "dimensions_of_bonding": 3, "is_polar": false, "nearest_neighbours_Å": {"Si–Se": 2.24, "Ag–Se": 2.66}, "neighbours": {"Ag1": "4 Se (1 at 2.66, 2 at 2.68 and 1 at 2.92 Å) and 2 Ag at 2.95 and 3.00 Å [AgSe₄ tetrahedron, angles 100 to 120°]", "Ag2": "5 Se (4 at 2.68 to 2.81 and 1 at 3.53 Å) and 2 Ag at 2.95 and 3.00 Å [1 more Se at 3.87 Å]", "Si": "4 Se at 2.24 to 2.34 Å [SiSe₄ tetrahedron, angles 98 to 114°]", "Se1": "1 Si at 2.26 Å and 4 Ag at 2.68 to 2.92 Å", "Se2": "2 Si at 2.33 and 2.34 Å (82° apart) and 2 Ag at 2.66 and 3.53 Å", "Se3": "1 Si at 2.24 Å and 3 Ag (2 at 2.68 and 1 at 2.73 Å)"}, "shortest_distances_of_other_pairs_Å": {"Si–Si": 3.07, "Ag–Si": 3.75}, "lowest_mixture_of_other_formulas": [{"formula": "Ag8SiSe6", "space_group": "Pmn2_1", "share_of_atoms": 0.625, "formation_energy_eV_per_atom": -0.249, "structure_is_from": "Alexandria"}, {"formula": "SiSe2", "space_group": "P2_1/c", "share_of_atoms": 0.375, "formation_energy_eV_per_atom": -0.526, "structure_is_by_analogy": true}], "energy_above_that_mixture_meV_per_atom": 18}, "structure": {"cell": {"a": 6.865, "b": 6.967, "c": 13.838, "beta": 117.86}, "sites": [["Ag", "4e", 0.013, 0.1344, 0.3654], ["Ag", "4e", 0.266, 0.5412, 0.7605], ["Si", "4e", 0.341, 0.6551, 0.4993], ["Se", "4e", 0.0387, 0.7473, 0.8476], ["Se", "4e", 0.3448, 0.1772, 0.0239], ["Se", "4e", 0.3874, 0.6964, 0.1523]], "relaxed_in": "r²SCAN", "before_relaxation": {"source": "a guess, made by putting other elements into another crystal's structure, and relaxing or resizing it with learned potentials", "space_group": "P2_1/c", "cell": {"a": 6.903, "b": 6.949, "c": 13.918, "beta": 118.03}, "sites": [["Ag", "4e", 0.01, 0.1407, 0.3593], ["Ag", "4e", 0.2627, 0.5328, 0.7547], ["Si", "4e", 0.3424, 0.6545, 0.4996], ["Se", "4e", 0.042, 0.7421, 0.8489], ["Se", "4e", 0.3425, 0.179, 0.0216], ["Se", "4e", 0.3856, 0.6973, 0.1519]]}}, "notes_on_the_results": {"notes": ["Through its 4 Se, Ag1 shares edges with 2 Ag, and corners with 5 Ag (Ag–Se–Ag 113 to 135°) and 5 Si. Through its 5 Se, Ag2 shares edges with 2 Ag and 1 Si, and corners with 7 Ag (Ag–Se–Ag 116 to 135°) and 4 Si. Through its 4 Se, Si shares edges with 1 Ag and 1 Si, and corners with 9 Ag.", "The SiSe₂ in the mixture lies 9 meV per atom below a measured form, which is in space group Ibam (COD 2107125).", "An estimate puts this formula's other structure higher. It rests on a stored DFT result in the DFT code's r²SCAN+rVV10, shifted by a fit to the scale of the DFT code's r²SCAN. Only the shift depends on a structure that a learned potential relaxed. The nearest is in space group Cc, and is estimated to lie about 20 meV per atom higher.", "The relaxed crystal is itself among the listed phases, one built by analogy with a form of Ag₂SiS₃.", "No moments survive from a start with parallel spins.", "The band gap is indirect, from the zone-boundary point k = (0.5, 0.5, −0.5) to Γ. The least direct gap lies at Γ. Here k is in the reciprocal axes of the conventional cell."]}, "run_times": {"relaxation_and_ground_state": ["The learned potential PET-MAD, first guess at the structure, which DFT may not use (24 atoms): 12 s on 4 vCPUs (AMD EPYC).", "r²SCAN single point, 2 runs (24 atoms): 19 s (18 k-points, spin-polarised) and 22 s (64 k-points) on 16 vCPUs (AMD EPYC).", "r²SCAN relaxation (24 atoms, 18 k-points, 6 steps): 18 s on 16 vCPUs (AMD EPYC).", "r²SCAN single point with band energies, 3 runs (24 atoms, 18 k-points): from 12 s (bands at 10 k-points) to 24 s (bands at 66 k-points) on 16 vCPUs (AMD EPYC), summing to 58 s.", "Together these used 32 vCPU-minutes."]}}